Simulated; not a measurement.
{"formula": "KTl2AsCl6", "space_group": "R-3", "property": "electric field gradients and quadrupole couplings", "method": {"name": "r²SCAN+rVV10", "program": "dft", "known_error": "In our tests on 74 crystals, 83 quadrupole couplings of various elements lay typically 10% from the measured ones, and within 25% four times in five, though small ones can be far off."}, "notes": ["The gradients are for atoms at rest. Vzz is the tensor's principal value of largest size. A coupling is the size of eQVzz/h, for the isotope's tabulated quadrupole moment Q (Stone, IAEA, INDC(NDS)-0833, 2021).", "Spin–orbit coupling is left out, which can move the gradients at and beside Tl. In our tests it moved some heavy elements' by next to nothing, and Bi's in Bi₂Se₃ by over half.", "We haven't compared a gradient at Tl with measurement, so the known error doesn't cover it.", "The remaining notes are on the crystal's structure and ground state.", "Without spin–orbit coupling, the gap in r²SCAN+rVV10 of a halide of Tl or Pb is typically about 10% too narrow."], "structure": {"cell": {"a": 7.826, "c": 16.632}, "sites": [["K", "3a", 0, 0, 0], ["Tl", "6c", 0, 0, 0.2616], ["As", "3b", 0, 0, 0.5], ["Cl", "18f", 0.0476, 0.2807, 0.5868]], "relaxed_in": "r²SCAN+rVV10", "starting_structure": "a calculated one from the Alexandria database"}, "values": {"sites": {"K": {"Vzz_1e21_V_per_m2": 1.66, "asymmetry": 0.0, "isotope": "39K", "quadrupole_coupling_size_MHz": 2.42, "highest_NQR_line_MHz": 1.21}, "Tl": {"Vzz_1e21_V_per_m2": 2.16, "asymmetry": 0.0}, "As": {"Vzz_1e21_V_per_m2": -0.197, "asymmetry": 0.0, "isotope": "75As", "quadrupole_coupling_size_MHz": 1.48, "highest_NQR_line_MHz": 0.74}, "Cl": {"Vzz_1e21_V_per_m2": 12.0, "asymmetry": 0.15, "Vzz_axis": "towards a neighbouring As", "isotope": "35Cl", "quadrupole_coupling_size_MHz": 23.7, "highest_NQR_line_MHz": 11.9}}}, "ground_state": {"method": "r²SCAN+rVV10", "program": "dft", "energy_above_hull_meV_per_atom": 39, "magnetic_order": "none"}, "notes_on_the_results": {"notes": ["Among the atoms of Cl, Vzz lies along 3 different directions.", "By Löwdin's projections, Cl's p orbital along the axis of Vzz holds 1.67 electrons, and the two across it 1.89 each on average. These counts move charge from anions to cations, so they compare only between sites with like neighbours, and to about 0.03 electron. In our tests such counts followed large changes of a gradient, but not always those of about 10%."]}, "run_times": {"this_property": ["r²SCAN+rVV10 single point with electric field gradients (10 atoms, 162 k-points): 27 s on 4 vCPUs (Intel Xeon).", "r²SCAN+rVV10 single point (10 atoms, 162 k-points): 35 s on 4 vCPUs (Intel Xeon).", "Together these used 4.1 vCPU-minutes."]}}